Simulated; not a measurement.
{"formula": "SrCa3Te4", "space_group": "Cmmm", "property": "point defect", "of": {"defect": "Te vacancy", "site": ["Te", "4i", 0, 0.2543, 0]}, "method": {"name": "HSE06 supercell at one k-point, with the atoms held where r²SCAN+rVV10 left them after a search in PBEsol, and corrected for its size", "program": "VASP 6.6.1, with our DFT code for the band gap and the permittivities, and pydefect 0.10.1 for the correction", "known_error": "Seven anion vacancies' levels were 0.5 eV from measured ones on average."}, "notes": ["The remaining notes are on the crystal's structure and ground state.", "The gap in r²SCAN+rVV10 is typically 20 to 30% too narrow, by our tests.", "With spin–orbit coupling a gap in r²SCAN+rVV10 is usually too narrow, so it needn't be nearer the real one than the gap without."], "caution": "Some of these results are doubtful; see the notes after them.", "values": {"host_band_gap_eV": 2.31, "stable_charges": [2, 1, 0], "further_charges_may_be_stable": true, "transition_levels": [{"charges": "+2/+1", "above_valence_band_eV": 1.19, "below_conduction_band_eV": 1.12}, {"charges": "+1/0", "above_valence_band_eV": 1.96, "below_conduction_band_eV": 0.35}]}, "structure": {"cell": {"a": 9.095, "b": 12.858, "c": 4.545}, "sites": [["Sr", "2a", 0, 0, 0], ["Ca", "2b", 0.5, 0, 0], ["Ca", "4f", 0.25, 0.25, 0.5], ["Te", "4h", 0.2586, 0, 0.5], ["Te", "4i", 0, 0.2543, 0]], "relaxed_in": "r²SCAN+rVV10", "starting_structure": "a calculated one from the Alexandria database"}, "ground_state": {"method": "r²SCAN+rVV10", "program": "our DFT code", "energy_above_hull_meV_per_atom": 9, "magnetic_order": "none"}, "notes_on_the_results": {"notes": ["Charges from +2 to 0 were calculated, in a supercell of 48 atoms whose images lie 12.0 Å apart. There, at one mean-value k-point, away from Γ, VASP relaxed eight defect structures with PBEsol, and then, with r²SCAN+rVV10, the best at each charge that the defect held. A relaxation stops, often at its first step in the second functional, once it is predicted to gain under 4 meV more in the first or 8 meV in the second, and that gain is counted. One that runs out of steps may have up to 50 meV left. The size correction (after Kumagai and Oba) uses a static permittivity of 11.2. Of two sites it is on the one that is lowest at a charge of +2, by 0.08 eV in PBEsol. Its other charges were started only there, and on another site its levels may differ.", "VASP then ran HSE06 on three of the defect's structures and on the perfect cell, with the atoms held. Those are the states that were stable in r²SCAN or might become so, and the hybrid hasn't tested any other charge. The valence-band top is the perfect cell's highest level, moved by r²SCAN's step from its k-point to the true top, and the gap of 2.3 eV is HSE06's by our DFT code. These values leave out spin–orbit coupling, which narrows the ground state's gap by 0.27 eV.", "As the Fermi level rises through the gap, the defect's charge goes from +2 to +1, then 0. (+2/+1) lies 1.19 eV above the valence-band top and 1.12 eV below the conduction-band bottom. (+1/0) lies 1.96 eV above the valence-band top and 0.35 eV below the conduction-band bottom. No negative state was found to be stable in the gap.", "Counting from the valence-band top, the study from r²SCAN+rVV10's energies, in the same gap, has (+2/+1) at 1.06 eV; (+1/0) at 1.94 eV.", "At a charge of +2, its 5 nearest Ca (at first 3.16 to 3.22 Å away) move about 0.25 Å outwards, and its nearest Sr (at first 3.27 Å away) moves about 0.1 Å outwards. At a charge of +1, with one unpaired electron and 59% of the atoms' spin on one Sr and five Ca, its 5 nearest Ca (at first 3.16 to 3.22 Å away) move about 0.1 Å outwards, and its nearest Sr (at first 3.27 Å away) moves about 0.05 Å inwards. At a charge of 0, its 5 nearest Ca (at first 3.16 to 3.22 Å away) move about 0.05 Å inwards, and its nearest Sr (at first 3.27 Å away) moves about 0.15 Å inwards.", "No run was made at a negative charge, since the search stops where PBEsol shows no level of the defect's own for more electrons, so such a state isn't ruled out."]}, "run_times": {"this_property": ["Our DFT code, r²SCAN single point, 2 runs (8 atoms): 9 s (32 k-points) and 18 s (128 k-points) on 4 vCPUs (AMD EPYC).", "Our DFT code, r²SCAN single point with band energies, 2 runs (8 atoms, 32 k-points): 10 s (bands at 15 k-points) and 16 s (bands at 63 k-points) on 4 vCPUs (AMD EPYC).", "Our DFT code, HSE06 single point with band energies (8 atoms, 45 k-points, bands at 1 k-point): 47 s on 16 vCPUs (Intel Xeon).", "Our DFT code, r²SCAN single point with band energies (8 atoms, 105 k-points, bands at 4 k-points): 10 s on 4 vCPUs (Intel Xeon).", "Our DFT code, r²SCAN DFPT Γ-point phonons, permittivity and Born charges with their ground state (8 atoms, 54 k-points, further k-points of its own for the field's response): 1.9 min on 16 vCPUs (Intel Xeon).", "pydefect, finite-size charge corrections, 9 runs: 2 to 4 s each on 4 vCPUs, summing to 20 s.", "Its runs, timed or not, include those on the perfect crystal, and the semilocal search for the defect's structures."]}}